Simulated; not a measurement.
{"formula": "YSc4S4", "space_group": "C2/m", "property": "orbital make-up of the electronic states", "method": {"name": "r²SCAN, with Löwdin's projections of the states", "program": "our DFT code", "known_error": "In our tests on 61 crystals, our DFT code and VASP agreed within 0.05 eV on a centre and 1 point on a share nine times in ten, but another choice of orbitals often changes a share by 10 to 60% of itself, and typically moves a centre by 0.1 eV, or by 0.3 for an early metal's d and 0.7 for a metal's p."}, "notes": ["Our DFT code projects the states on free atoms' orbitals, made orthogonal by Löwdin's method, and our own script averages over energy, so counts and shares are approximate.", "A shell's centre is the mean energy of the middle 80% of its filled states, over all its element's atoms, and its marks are the means around their 10% and 90% points. Its count includes its share of the bonds, so a formally empty shell has one too.", "Energies are from the Fermi level, and states are counted down to −17 eV. A shell may have gaps between its marks, so its centre is a mean and needn't be a level. Weight in a distant band can pull a mark far out, and the centre too.", "Densities of states are of both spins, and are converged to about 5%, except beside narrow peaks and in dips. Those at the Fermi level are averaged over about 0.1 eV, so beside a steep edge they take in its tail.", "The rest of the states lies in shells that aren't named, such as most elements' outer s, or in no orbital, as between the atoms. Most metals' empty p shells aren't projected on, so their neighbours' counts and shares take in part of that weight.", "The d shells of Y and Sc are wide enough to take in part of the neighbours' states, so their weight in the filled states and at the Fermi level can be too high."], "structure": {"cell": {"a": 12.288, "b": 3.695, "c": 9.003, "beta": 119.58}, "sites": [["Y", "2a", 0, 0, 0], ["Sc", "4i", 0.2073, 0, 0.8003], ["Sc", "4i", 0.4008, 0, 0.6024], ["S", "4i", 0.2038, 0, 0.3115], ["S", "4i", 0.3945, 0, 0.1094]], "relaxed_in": "r²SCAN", "starting_structure": "a calculated one from the Alexandria database"}, "values": {"filled_shells": {"Y 4d": {"electrons_per_atom": 2.4, "centre_eV": null, "lower_mark_eV": null, "upper_mark_eV": -0.5}, "Sc 3d": {"electrons_per_atom": 2.0, "centre_eV": -2.77, "lower_mark_eV": null, "upper_mark_eV": -0.2}, "S 3p": {"electrons_per_atom": 4.7, "centre_eV": -5.63, "lower_mark_eV": -6.9, "upper_mark_eV": -4.6}}, "states_at_the_fermi_level_per_eV_per_atom": 0.56, "mean_states_per_eV_per_atom_in_ranges_from_the_fermi_level": {"−1.5 to 0 eV": 0.43, "−0.3 to 0 eV": 0.48, "0 to 0.3 eV": 0.66, "0 to 1.5 eV": 0.82}, "shares_at_the_fermi_level_percent": {"Sc 3d": 77, "Y 4d": 9, "S 3p": 5, "the rest": 10}, "states_at_the_fermi_level_per_eV_per_atom_of_its_element": {"Y 4d": 0.46, "Sc 3d": 0.97, "S 3p": 0.059}}, "ground_state": {"method": "r²SCAN", "program": "our DFT code", "energy_above_hull_meV_per_atom": 39, "magnetic_order": "none"}, "notes_on_the_results": {"notes": ["Part of Y 4d lies far down, among the s bands, which pull its lower mark down to −12.4 eV, and can pull its centre too, which comes out at −4.42 eV, so neither is given as a value.", "Part of Sc 3d lies far down, among the s bands, which pull its lower mark down to −8.6 eV, so that isn't given as a value.", "Within 1.5 eV of the Fermi level the density of states, per eV and atom and averaged over about 0.1 eV, is highest (1.21) at the upper end of that range. Within 1.5 eV of the Fermi level it is lowest (0.35) at −0.85 eV."]}, "run_times": {"this_property": ["Our DFT code, r²SCAN single point with density of states (9 atoms, 10×10×10 k-mesh, 19×19×19 k-mesh for the density of states): 88 s on 16 vCPUs (AMD EPYC)."]}}